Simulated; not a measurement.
{"material": "amorphous SiO₂/largely crystalline HfO₂ with an oxide layer of 75% Tl and 25% Sc", "family": "dipole layers between amorphous silica and largely crystalline hafnia", "design": {"dopant": "Sc", "codopant": "Tl", "share": 75}, "added_cations_1e14_per_cm2": {"Sc": 1.81, "Tl": 5.44}, "method": "Learned potentials made this structure. NEP89 quenched the two films, and PET-MAD relaxed them, and then, with every mass set to 25 u, melted the middle of the stack at 5000 K, held it at 3200 K for 4.5 ps, cooled it to 1400 K in 9 ps and then to 100 K, and relaxed it. r²SCAN at 500 eV (PAW, Γ point, dipole correction) then relaxed it for up to 12 steps, towards 0.12 eV/Å. Atoms tagged 0 stayed where the potentials put them, and those tagged 2 moved as one body. The undoped stacks' and crystalline oxides' values were calculated beforehand in the DFT code, with the same PAW files. A threshold shift is the vacuum step of a blank, which is the same stack with a layer of HfO₂, less this stack's.", "check_against_measurements": "This method missed its check: for six elements, differences between mean shifts were 0.32 V off, where 0.25 was allowed and predicting no change gives 0.44. That supports a large change's direction, and not its size. The other quantities are unchecked. Measured with Sc alone, in other stacks: −0.05 V for a whole film of its oxide, with fixed charge taken out (Adachi et al., ECS Transactions 11(4), 157, 2007). No measured shift was compared for Tl.", "limits": "There is no silicon channel, gate metal or fixed charge, and the layer was put at the interface by hand. The potentials have no explicit long-range electrostatics. PET-MAD's energies favour large dipoles more than r²SCAN's do, so it probably exaggerates differences between layers. The slab's free faces can set its gap. The melt's height is fixed by an assumed volume for each oxide, which the added thickness mostly repeats.", "note": "This is one small glass. Its step scatters from glass to glass by 0.6 to 1.2 V, depending on the layer, so only the mean of many is a prediction. A state's shares are as the DFT code divides it among the atoms, and another division would give other shares.", "zero_of_the_shifts": "The blank only adds HfO₂ to HfO₂, which should shift nothing, yet its vacuum step lies 0.26 ± 0.05 V from that of the stack with no layer, for an unknown cause. So the zero of these shifts is unsure by about that much, and those from the blank were mostly more negative than the measured ones.", "threshold_shift_of_all_cells_V": {"mean": -1.043, "standard_error": 0.072, "cells": 125, "mean_from_the_stack_with_no_layer": -0.776}, "r2SCAN": {"vacuum_step_hafnia_less_silica_eV": -0.308, "slab_gap_eV": 3.513, "highest_filled_state_shares": {"O": 0.63, "Si": 0.0, "Hf": 0.02, "Tl": 0.34, "Sc": 0.0}, "lowest_empty_state_shares": {"O": 0.37, "Si": 0.04, "Hf": 0.11, "Tl": 0.47, "Sc": 0.01}, "threshold_shift_V": -1.106, "largest_force_left_eV_per_angstrom": 0.11, "dopants": {"Sc": {"effective_coordination_number": 5.21, "oxygen_bond_angstrom": 2.082, "share_of_its_oxygens_on_Si": 0.22, "share_of_its_oxygens_on_Hf": 0.78}, "Tl": {"effective_coordination_number": 2.27, "oxygen_bond_angstrom": 2.476, "share_of_its_oxygens_on_Si": 0.45, "share_of_its_oxygens_on_Hf": 0.55}}, "Si_O_Si_bridges": 46, "oxygens_on_one_Si": 4, "O_O_bonds": 0}, "structure_from_the_learned_potentials": {"cell_angstrom": [10.5, 10.5, 29.0], "elements": "O O O O O Si Si O Si Si Si O Si Si O O O Si O Si Si O O Si Si Si O O O O O Si O O O O O O O O Si O O O Si O O O O O O O O Si O O O Si Si O Si Si Si O Si O Si O O O O O Hf O O O Hf O Hf O O O O O O O Hf O O O Hf Hf O O O O Hf O O O O O O Hf Hf O Hf O Hf O O Hf O O Hf Hf O O Hf O Hf O Hf O Hf O Hf O O Hf O Hf O O Hf O O O O O O O Hf Hf Tl O Tl O O O Tl O Tl Sc Tl Tl O Sc", "tags": "10101100000011110010110100110001001100111010000101011100101101001011011021122222121211221221222121211111111222211122211221121112221212122121121111111111111111", "positions_angstrom": [[9.728, 7.315, 10.652], [6.463, 9.793, 5.309], [8.26, 5.997, 12.338], [7.145, 3.904, 5.69], [5.972, 4.751, 12.515], [9.415, 0.72, 9.113], [5.062, 9.721, 6.147], [4.737, 3.018, 6.233], [2.286, 0.317, 6.227], [1.471, 7.931, 7.496], [6.609, 5.971, 8.582], [3.157, 4.156, 7.963], [1.477, 5.931, 13.593], [9.609, 5.876, 11.453], [1.197, 8.166, 9.029], [2.026, 4.773, 14.577], [5.326, 6.929, 8.208], [5.747, 4.28, 6.425], [0.861, 7.162, 14.4], [3.699, 2.698, 7.423], [0.272, 8.501, 10.278], [5.444, 3.048, 10.722], [3.79, 0.089, 5.591], [6.206, 3.108, 12.16], [8.681, 3.822, 6.258], [6.807, 9.943, 8.576], [10.065, 9.964, 10.009], [3.972, 7.96, 10.751], [4.597, 8.189, 6.037], [6.177, 4.528, 7.976], [0.676, 4.201, 8.602], [4.085, 2.358, 10.207], [8.748, 3.639, 7.878], [8.982, 10.395, 5.37], [0.335, 5.445, 12.425], [6.763, 5.863, 10.167], [1.889, 9.407, 6.938], [8.011, 6.479, 7.861], [9.826, 2.152, 9.794], [7.783, 0.625, 9.144], [2.19, 4.464, 9.243], [4.516, 2.015, 8.642], [5.326, 2.037, 13.092], [9.978, 0.842, 7.586], [9.97, 1.032, 5.97], [5.452, 10.163, 7.686], [8.366, 7.775, 5.547], [2.729, 3.307, 10.266], [2.732, 6.909, 7.243], [1.454, 8.29, 11.409], [0.962, 0.732, 5.363], [3.396, 0.49, 13.991], [3.684, 1.154, 11.235], [2.649, 7.107, 11.147], [9.45, 2.54, 5.611], [2.49, 1.681, 7.1], [6.119, 7.472, 12.09], [7.912, 9.303, 5.888], [5.381, 8.659, 11.227], [6.279, 9.138, 9.927], [9.066, 6.73, 6.602], [6.728, 5.995, 11.784], [4.341, 6.862, 6.898], [4.889, 5.607, 5.993], [4.33, 0.756, 12.712], [9.337, 5.275, 5.92], [9.748, 3.672, 9.157], [5.171, 9.878, 12.287], [0.046, 7.358, 6.932], [2.326, 5.918, 10.016], [9.381, 4.68, 10.368], [7.828, 9.237, 7.522], [9.601, 9.449, 22.151], [3.982, 4.303, 17.984], [4.313, 2.438, 16.265], [0.214, 0.699, 21.872], [6.932, 7.699, 23.242], [5.781, 2.449, 23.681], [4.342, 2.447, 22.162], [2.973, 9.441, 23.624], [6.632, 0.817, 17.873], [0.529, 5.95, 23.687], [6.611, 7.802, 17.897], [5.782, 5.952, 23.681], [4.075, 2.55, 20.003], [9.353, 5.936, 20.005], [6.933, 4.2, 23.247], [2.972, 5.944, 23.635], [1.504, 9.393, 19.953], [0.214, 4.197, 21.875], [9.598, 2.449, 22.154], [2.741, 7.653, 19.574], [2.936, 0.698, 21.676], [5.462, 4.197, 21.865], [2.973, 2.44, 23.64], [4.102, 7.678, 18.075], [9.6, 5.949, 22.15], [1.582, 2.374, 19.431], [0.529, 2.446, 23.691], [6.55, 4.114, 17.953], [9.356, 2.469, 19.944], [4.066, 9.415, 19.979], [4.858, 9.784, 16.264], [5.311, 2.477, 18.332], [0.123, 5.988, 18.44], [7.726, 2.748, 12.253], [0.207, 9.364, 18.41], [5.463, 7.695, 21.856], [4.344, 5.945, 22.161], [2.939, 7.685, 21.676], [8.22, 2.453, 23.619], [7.934, 7.753, 19.511], [4.11, 0.74, 18.206], [1.526, 5.928, 19.904], [1.681, 7.694, 23.261], [1.68, 4.194, 23.267], [8.189, 4.199, 21.662], [1.74, 0.02, 17.692], [5.408, 5.98, 18.167], [8.189, 0.703, 21.662], [6.93, 0.7, 23.245], [6.873, 5.966, 19.64], [2.663, 0.585, 19.558], [8.22, 9.45, 23.612], [2.721, 4.246, 19.567], [1.419, 2.288, 16.392], [8.03, 0.762, 19.476], [2.937, 4.187, 21.683], [0.53, 9.447, 23.688], [4.346, 9.446, 22.153], [1.425, 4.466, 17.829], [1.682, 0.695, 23.263], [9.353, 9.462, 19.983], [0.217, 7.7, 21.867], [7.971, 4.148, 19.506], [5.782, 9.449, 23.675], [8.221, 5.953, 23.614], [9.586, 0.708, 18.001], [8.191, 7.697, 21.659], [6.857, 9.526, 19.706], [4.074, 5.922, 19.992], [5.46, 0.699, 21.86], [0.185, 2.517, 18.006], [5.346, 9.463, 18.253], [3.71, 7.628, 15.398], [9.411, 4.202, 17.977], [6.823, 0.522, 15.329], [1.338, 7.636, 18.026], [2.744, 6.396, 12.593], [5.541, 5.983, 16.146], [0.758, 9.371, 13.869], [6.818, 2.435, 19.797], [7.388, 7.478, 15.531], [2.656, 3.805, 16.219], [6.574, 3.986, 15.356], [9.937, 2.467, 12.734], [9.357, 7.691, 18.021], [3.327, 0.701, 16.152]]}, "structure_after_r2SCAN": {"cell_angstrom": [10.5, 10.5, 29.0], "elements": "O O O O O Si Si O Si Si Si O Si Si O O O Si O Si Si O O Si Si Si O O O O O Si O O O O O O O O Si O O O Si O O O O O O O O Si O O O Si Si O Si Si Si O Si O Si O O O O O Hf O O O Hf O Hf O O O O O O O Hf O O O Hf Hf O O O O Hf O O O O O O Hf Hf O Hf O Hf O O Hf O O Hf Hf O O Hf O Hf O Hf O Hf O Hf O O Hf O Hf O O Hf O O O O O O O Hf Hf Tl O Tl O O O Tl O Tl Sc Tl Tl O Sc", "tags": "10101100000011110010110100110001001100111010000101011100101101001011011021122222121211221221222121211111111222211122211221121112221212122121121111111111111111", "positions_angstrom": [[9.716, 7.37, 10.608], [6.463, 9.793, 5.309], [8.283, 6.054, 12.294], [7.145, 3.904, 5.69], [6.037, 4.742, 12.532], [9.396, 0.75, 9.105], [5.062, 9.721, 6.147], [4.737, 3.018, 6.233], [2.286, 0.317, 6.227], [1.471, 7.931, 7.496], [6.609, 5.971, 8.582], [3.157, 4.156, 7.963], [1.604, 5.752, 13.459], [9.622, 5.926, 11.386], [1.189, 8.198, 9.019], [2.362, 4.447, 13.949], [5.326, 6.929, 8.208], [5.747, 4.28, 6.425], [1.007, 6.622, 14.673], [3.699, 2.698, 7.423], [0.265, 8.559, 10.267], [5.389, 3.2, 10.659], [3.79, 0.089, 5.591], [6.259, 3.145, 12.031], [8.681, 3.822, 6.258], [6.807, 9.943, 8.576], [10.043, 10.004, 9.987], [3.962, 8.005, 10.64], [4.597, 8.189, 6.037], [6.177, 4.528, 7.976], [0.676, 4.201, 8.602], [4.077, 2.422, 10.167], [8.748, 3.639, 7.878], [8.982, 10.395, 5.37], [0.369, 5.51, 12.32], [6.769, 5.852, 10.159], [1.889, 9.407, 6.938], [8.011, 6.479, 7.861], [9.82, 2.175, 9.783], [7.76, 0.652, 9.124], [2.182, 4.486, 9.234], [4.516, 2.015, 8.642], [5.478, 1.959, 12.887], [9.978, 0.842, 7.586], [9.97, 1.032, 5.97], [5.452, 10.163, 7.686], [8.366, 7.775, 5.547], [2.7, 3.329, 10.26], [2.732, 6.909, 7.243], [1.443, 8.356, 11.383], [0.962, 0.732, 5.363], [3.449, 0.494, 13.73], [3.753, 1.136, 11.083], [2.624, 7.187, 11.072], [9.45, 2.54, 5.611], [2.49, 1.681, 7.1], [6.081, 7.445, 12.047], [7.912, 9.303, 5.888], [5.394, 8.62, 11.136], [6.339, 9.064, 9.873], [9.066, 6.73, 6.602], [6.738, 5.99, 11.771], [4.341, 6.862, 6.898], [4.889, 5.607, 5.993], [4.432, 0.736, 12.516], [9.337, 5.275, 5.92], [9.744, 3.69, 9.151], [5.262, 9.861, 12.155], [0.046, 7.358, 6.932], [2.31, 5.953, 9.978], [9.368, 4.737, 10.313], [7.828, 9.237, 7.522], [10.328, 9.78, 21.428], [4.691, 4.667, 17.25], [5.018, 2.67, 15.659], [0.94, 1.03, 21.149], [7.659, 8.03, 22.519], [6.508, 2.78, 22.958], [5.068, 2.778, 21.439], [3.7, 9.772, 22.901], [7.339, 1.117, 17.174], [1.256, 6.28, 22.964], [7.332, 8.147, 17.225], [6.508, 6.283, 22.958], [4.821, 2.936, 19.281], [10.089, 6.281, 19.227], [7.66, 4.531, 22.524], [3.698, 6.275, 22.912], [2.186, 9.685, 19.304], [0.941, 4.528, 21.152], [10.325, 2.78, 21.431], [3.438, 7.963, 18.857], [3.663, 1.028, 20.953], [6.188, 4.528, 21.142], [3.699, 2.771, 22.917], [4.814, 7.981, 17.363], [10.326, 6.28, 21.427], [2.307, 2.669, 18.791], [1.256, 2.778, 22.968], [7.262, 4.44, 17.242], [10.098, 2.813, 19.221], [4.769, 9.702, 19.28], [5.556, 10.05, 15.589], [6.008, 2.798, 17.604], [0.841, 6.311, 17.602], [7.796, 2.84, 11.992], [0.894, 9.674, 17.738], [6.19, 8.026, 21.133], [5.071, 6.276, 21.438], [3.666, 8.016, 20.953], [8.947, 2.784, 22.896], [8.665, 8.072, 18.806], [4.832, 1.041, 17.601], [2.229, 6.255, 19.111], [2.408, 8.025, 22.538], [2.406, 4.525, 22.544], [8.916, 4.53, 20.939], [2.508, 0.204, 17.061], [6.136, 6.302, 17.454], [8.916, 1.034, 20.939], [7.657, 1.031, 22.522], [7.586, 6.289, 18.925], [3.347, 0.866, 18.903], [8.947, 9.781, 22.889], [3.442, 4.574, 18.858], [2.222, 2.439, 15.914], [8.735, 1.081, 18.765], [3.663, 4.518, 20.96], [1.257, 9.778, 22.965], [5.073, 9.776, 21.43], [2.112, 4.706, 17.137], [2.408, 1.026, 22.54], [10.05, 9.774, 19.283], [0.944, 8.031, 21.144], [8.69, 4.487, 18.793], [6.508, 9.78, 22.952], [8.948, 6.284, 22.891], [10.328, 1.02, 17.321], [8.918, 8.028, 20.937], [7.569, 9.86, 19.03], [4.789, 6.246, 19.278], [6.186, 1.03, 21.137], [0.878, 2.86, 17.399], [6.06, 9.784, 17.592], [4.453, 7.938, 14.816], [10.079, 4.518, 17.227], [7.38, 0.857, 14.686], [2.051, 7.977, 17.277], [2.748, 6.544, 12.536], [6.404, 6.384, 15.432], [1.165, 8.928, 14.411], [7.562, 2.76, 19.068], [8.127, 7.971, 14.921], [3.384, 3.976, 15.594], [7.916, 4.522, 14.874], [9.999, 2.433, 12.661], [10.052, 8.049, 17.269], [3.864, 0.966, 15.671]]}, "run_times": ["melt and quench of 2 cells with the learned potential PET-MAD, 64 runs (158 atoms): 2,250 to 5,019 s each on 4 vCPUs (AMD EPYC, Intel Xeon).", "r²SCAN relaxation, 125 runs (158 atoms): 89 to 966 s each on 16 vCPUs (AMD EPYC, Intel Xeon).", "HSE06 single point, 4 runs (158 atoms): 521 to 695 s each on 16 vCPUs (AMD EPYC, Intel Xeon)."]}